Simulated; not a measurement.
{"formula": "SiS2", "space_group": "Ibam", "property": "thermal expansion", "method": {"name": "the quasi-harmonic approximation to first order (Grüneisen's relation), by finite displacements in r²SCAN+rVV10", "program": "The DFT code for the forces and stresses, with our own scripts for the phonons and their sums", "known_error": "In our test of r²SCAN on 31 insulators without moments, mostly simple and all bonded in three dimensions, which left out unsettled results, the mean coefficient near 300 K was typically 9% from the measured one, and nine in ten were within 20%."}, "notes": ["Wavevectors q are in the reciprocal axes of the conventional cell.", "The remaining notes are on the crystal's structure and ground state.", "The crystal lies 7 meV per atom above another structure of this formula, one from the Materials Project in space group P2_1/c, whose strongest bonds, judged by their lengths, form layers.", "A real form can lie above another if it is made at high pressure or temperature. DFT can also misrank two forms, as r²SCAN puts rutile above anatase, and hcp Co above bcc.", "The gap in r²SCAN+rVV10 is typically 20 to 30% too narrow, by our tests."], "caution": "Some of these results are doubtful; see the notes after them.", "values": {"mean_linear_expansion_at_300_K_1e-6_per_K": null}, "structure": {"cell": {"a": 5.537, "b": 9.543, "c": 5.524}, "sites": [["Si", "4a", 0, 0, 0.25], ["S", "8j", 0.211, 0.1184, 0]], "relaxed_in": "r²SCAN+rVV10", "starting_structure": "a measured one from the Crystallography Open Database"}, "measured": ["The measured heat capacity is 20.54 J/(K·mol of atoms), at 298 K, by adiabatic calorimetry (quoted by Chandrasekharaiah and Margrave, Journal of Physical and Chemical Reference Data, 1994)."], "ground_state": {"method": "r²SCAN+rVV10", "program": "dft", "energy_above_hull_meV_per_atom": 7, "magnetic_order": "none"}, "notes_on_the_results": {"notes": ["The expansion isn't settled, since its modes vary too much over the zone: a set of wavevectors and a finer one give mean linear coefficients of 29.0 and 29.2 × 10⁻⁶/K, and differ by up to 13.2 along an axis. The numbers that follow may be far off, and aren't counted as results. The phonons are frozen waves at 20 special wavevectors, in supercells of up to 48 atoms, with the crystal pulled and pushed by up to 0.8%. As a check, a set that samples the zone more coarsely (14 special wavevectors, in supercells of up to 36 atoms) gives a mean coefficient of 29.0 × 10⁻⁶/K and a mean Grüneisen parameter of 0.74, both at 300 K. Along an axis the two sets' coefficients differ by up to 13.2 × 10⁻⁶/K. Both sets were chosen by the learned potential PET-MAD, which gives 18.5 × 10⁻⁶/K for the mean coefficient at 300 K, on a structure that the potential relaxed and DFT didn't. Both may miss the long waves that move whole chains or molecules.", "At 300 K the mean linear coefficient is 29.2 × 10⁻⁶/K: 29.5 along a, 54.2 along b and 4.0 along c. The mean coefficient is 25.7 at 100 K and 28.4 at 200 K. By 400 K its length along an axis has changed by over 1.7%, beyond which this first-order theory isn't trusted. At face value, and if the crystal stays solid, it gives 29.6 at 400 K, 29.8 at 500 K, 30.0 at 700 K, 30.1 at 1000 K, 30.1 at 1300 K and an average of 29.9 from 300 to 1000 K, which isn't counted as a result. The modes and the stiffness are kept as at 0 K, so above 300 K a real crystal's coefficient usually rises further than these do.", "At 300 K the coefficient is the mean Grüneisen parameter, 0.75, times the heat capacity, 1.37 J/(K cm³), over three times the bulk modulus, 11.7 GPa by Reuss's bound, all at the volume that zero-point motion gives at 0 K. The first two multiply to the thermal pressure coefficient, by which the pressure rises at fixed volume: 1.02 MPa/K. The full quasi-harmonic approximation, which lets the crystal soften as it swells, gives 44.1 × 10⁻⁶/K, which differs by over 15%, and so isn't counted as a result. In our test on alkali halides it was 30 to 60% above measurement in PBEsol, and 10 to 25% in r²SCAN, while the first-order value was within 10% in both. Here the full approximation takes each frequency as a straight line in the strain. In our test on seven cubic crystals, a fifth to a third of its rise over the first-order value came from that simplification.", "The lowest third of the modes, at 92 cm⁻¹ on average and with 80% of their kinetic energy on S, have a Grüneisen parameter of 1.72, and add 27.2 × 10⁻⁶/K to the mean coefficient. For the middle third (285 cm⁻¹, 80% on S) those are 0.09 and 1.2, and for the highest (534 cm⁻¹, 60% on Si) 0.08 and 0.8. In the coarser set of wavevectors the parameters differ from these by up to 0.01, and the frequencies by up to 1%. Modes with a negative Grüneisen parameter cancel under 1% of what the rest adds. In the coarser set that share is 0%.", "If the cell were held, the thermal pressure would grow by 1.01 along a, 1.09 along b and 0.77 along c, in MPa/K. The compliances that turn that into strain, at the volume of 0 K, are S₁₁ = 205.1, S₂₂ = 211.1, S₃₃ = 7.63, S₁₂ = −168.0, S₁₃ = 7.74 and S₂₃ = −8.92 per TPa.", "Zero-point motion changes the static crystal's volume by +0.61%, and warming to 300 K by a further +2.22%, which makes 25.02 Å³ per atom. That takes the bulk modulus from the static crystal's 12.2 GPa to 9.7. The heat capacity at 300 K is 20.2 J/(K·mol of atoms) at constant volume, and 20.6 at constant pressure.", "The calculated modes' frequencies follow, in cm⁻¹ at the volume of 0 K, with each one's Grüneisen parameter under an even pressure in brackets. At q = (1/8, 1/8, 0), which stands for 3.1% of the zone: 9 (0.84), 10 (5.52), 27 (4.50), 75 (3.50), 141 (1.17), 177 (−0.19), 184 (−0.03), 188 (0.39), 194 (0.51), 348 (−0.04), 367 (0.05), 429 (0.11), 432 (0.08), 436 (0.16), 467 (0.07), 580 (0.03), 603 (0.10), 623 (0.09). At q = (1/8, 3/8, 0), which stands for 3.1% of the zone: 18 (3.00), 21 (2.35), 45 (4.19), 77 (3.47), 141 (1.19), 177 (−0.19), 182 (−0.08), 186 (0.32), 191 (0.45), 351 (−0.02), 367 (0.06), 429 (0.10), 433 (0.08), 435 (0.16), 467 (0.07), 586 (0.05), 600 (0.08), 626 (0.10). At q = (1/8, 5/8, 0), which stands for 3.1% of the zone: 30 (2.26), 37 (3.52), 59 (4.11), 77 (3.50), 141 (1.23), 176 (−0.21), 179 (−0.16), 183 (0.22), 187 (0.33), 353 (0.00), 368 (0.07), 428 (0.09), 433 (0.08), 435 (0.16), 468 (0.07), 591 (0.07), 599 (0.07), 630 (0.12). At q = (1/8, 7/8, 0), which stands for 3.1% of the zone: 36 (2.35), 53 (3.83), 64 (3.73), 75 (3.70), 141 (1.27), 175 (−0.22), 176 (−0.22), 181 (0.15), 184 (0.20), 355 (0.02), 369 (0.09), 428 (0.08), 433 (0.08), 435 (0.15), 468 (0.07), 595 (0.07), 597 (0.08), 634 (0.13). At q = (3/8, 3/8, 0), which stands for 3.1% of the zone: 22 (2.22), 28 (4.42), 55 (3.37), 67 (4.10), 132 (0.76), 178 (−0.15), 182 (−0.09), 184 (0.32), 194 (0.59), 351 (−0.03), 367 (0.06), 429 (0.09), 432 (0.07), 435 (0.16), 468 (0.07), 584 (0.04), 604 (0.10), 625 (0.09). At q = (3/8, 1/8, 0), which stands for 3.1% of the zone: 17 (1.51), 36 (4.17), 50 (4.05), 61 (3.56), 131 (0.71), 179 (−0.13), 182 (−0.08), 188 (0.44), 194 (0.57), 350 (−0.03), 367 (0.05), 429 (0.10), 432 (0.08), 435 (0.16), 467 (0.07), 583 (0.03), 604 (0.11), 623 (0.08). At q = (3/8, 5/8, 0), which stands for 3.1% of the zone: 26 (2.41), 26 (3.35), 60 (3.45), 70 (4.10), 133 (0.88), 177 (−0.16), 181 (−0.11), 183 (0.25), 193 (0.54), 352 (−0.02), 368 (0.06), 428 (0.09), 433 (0.07), 435 (0.16), 468 (0.07), 587 (0.05), 603 (0.11), 626 (0.09). At q = (5/8, 1/8, 0), which stands for 3.1% of the zone: 28 (2.36), 33 (3.30), 60 (3.56), 70 (3.82), 133 (0.98), 178 (−0.16), 180 (−0.12), 185 (0.31), 190 (0.45), 353 (−0.01), 368 (0.07), 428 (0.08), 433 (0.07), 435 (0.16), 468 (0.07), 590 (0.05), 602 (0.11), 627 (0.09). At q = (1/8, 3/8, 1/4), which stands for 6.2% of the zone: 29 (1.74), 48 (3.49), 93 (2.27), 120 (0.14), 133 (0.77), 145 (0.36), 146 (0.64), 212 (0.06), 214 (0.12), 302 (0.01), 393 (0.04), 425 (0.06), 433 (0.11), 438 (0.15), 546 (0.00), 586 (0.05), 598 (0.07), 617 (0.09). At q = (1/8, 1/8, 1/4), which stands for 6.2% of the zone: 25 (1.87), 35 (2.80), 93 (2.24), 120 (0.15), 135 (1.02), 145 (0.36), 148 (0.47), 213 (0.08), 216 (0.15), 300 (−0.02), 393 (0.03), 427 (0.07), 433 (0.11), 438 (0.15), 565 (0.01), 581 (0.03), 600 (0.08), 613 (0.08). At q = (1/8, 5/8, 1/4), which stands for 6.2% of the zone: 43 (2.55), 59 (3.57), 93 (2.31), 120 (0.13), 132 (0.63), 141 (0.25), 144 (0.70), 211 (0.03), 213 (0.06), 305 (0.04), 394 (0.04), 423 (0.06), 433 (0.10), 437 (0.15), 531 (0.01), 589 (0.06), 597 (0.06), 622 (0.11). At q = (1/8, 7/8, 1/4), which stands for 6.2% of the zone: 55 (3.20), 62 (3.40), 92 (2.38), 120 (0.11), 134 (0.69), 138 (0.09), 140 (0.64), 210 (0.01), 212 (0.03), 307 (0.07), 395 (0.05), 422 (0.06), 432 (0.09), 437 (0.15), 524 (0.01), 591 (0.07), 595 (0.05), 626 (0.12). At q = (3/8, 5/8, 1/4), which stands for 6.2% of the zone: 41 (2.21), 70 (3.65), 81 (1.94), 119 (0.11), 128 (0.86), 140 (0.11), 148 (0.41), 211 (0.07), 215 (0.17), 303 (0.02), 394 (0.04), 423 (0.06), 433 (0.10), 438 (0.15), 525 (0.01), 589 (0.05), 601 (0.09), 616 (0.08). At q = (3/8, 3/8, 1/4), which stands for 6.2% of the zone: 40 (2.82), 67 (3.72), 80 (1.69), 119 (0.11), 127 (0.65), 142 (0.32), 149 (0.42), 211 (0.08), 216 (0.19), 302 (0.00), 393 (0.04), 423 (0.06), 433 (0.10), 438 (0.15), 529 (0.00), 586 (0.04), 602 (0.10), 615 (0.08). At q = (3/8, 1/8, 1/4), which stands for 6.2% of the zone: 46 (3.26), 58 (3.67), 79 (1.61), 119 (0.11), 125 (0.51), 146 (0.47), 148 (0.43), 213 (0.12), 215 (0.19), 301 (−0.01), 393 (0.04), 424 (0.06), 433 (0.11), 438 (0.15), 532 (0.00), 585 (0.03), 602 (0.10), 614 (0.08). At q = (5/8, 1/8, 1/4), which stands for 6.2% of the zone: 48 (2.35), 65 (3.25), 84 (2.29), 119 (0.12), 127 (0.78), 142 (0.28), 145 (0.34), 212 (0.10), 214 (0.13), 304 (0.03), 394 (0.05), 422 (0.06), 433 (0.10), 438 (0.15), 523 (0.01), 592 (0.05), 599 (0.09), 618 (0.08). At q = (1/8, 3/8, 1/2), which stands for 6.2% of the zone: 53 (1.74), 56 (1.98), 109 (0.42), 112 (0.61), 124 (1.35), 127 (1.40), 221 (0.02), 223 (0.06), 224 (0.04), 224 (0.09), 412 (0.05), 414 (0.05), 2 × 439 (0.12), 579 (0.03), 582 (0.03), 597 (0.07), 604 (0.08). At q = (1/8, 1/8, 1/2), which stands for 6.2% of the zone: 51 (1.58), 57 (1.96), 111 (0.46), 117 (0.54), 120 (1.48), 125 (1.40), 220 (−0.01), 222 (0.04), 225 (0.06), 226 (0.11), 411 (0.05), 415 (0.05), 439 (0.13), 439 (0.12), 578 (0.02), 584 (0.04), 592 (0.05), 609 (0.09). At q = (3/8, 1/8, 1/2), which stands for 6.2% of the zone: 66 (2.44), 69 (2.54), 103 (0.26), 107 (0.57), 121 (0.91), 123 (1.07), 221 (0.01), 222 (0.08), 224 (0.06), 224 (0.11), 411 (0.05), 413 (0.05), 2 × 439 (0.13), 580 (0.03), 588 (0.05), 594 (0.07), 598 (0.07). At q = (3/8, 3/8, 1/2), which stands for 6.2% of the zone: 66 (2.22), 67 (2.28), 107 (0.64), 111 (1.04), 118 (0.57), 121 (0.89), 221 (0.01), 222 (0.05), 223 (0.08), 224 (0.11), 2 × 412 (0.05), 2 × 439 (0.13), 582 (0.03), 585 (0.04), 596 (0.07), 597 (0.07).", "In DFT the crystal has no imaginary mode at the wavevectors that were calculated for these numbers, near the volume that zero-point motion gives it. It is stable throughout the zone in the learned potential PET-MAD, on a structure that the potential relaxed and DFT didn't. But in the learned potential PET-OMAD, which relaxes the structure in place of DFT, the crystal has an imaginary mode of 27i cm⁻¹ at rest or under a slight strain. None of the distortions that DFT tried, which a separate search in learned potentials chose and which were frozen in with nothing relaxed, lowers its energy by as much as 0.3 meV per atom. If it has a very soft mode after all, so few wavevectors miss what that adds. Left out are defects, melting and other changes of phase, and any anharmonicity beyond the modes' shift with strain.", "A separate calculation of its harmonic spectrum, by frozen waves, found no imaginary mode at its own wavevectors."]}, "run_times": {"this_property": ["The learned potential PET-OMAD, relaxation, and quasi-harmonic phonons in supercells (6-atom unit cell): 1.8 min on 4 vCPUs (AMD EPYC).", "The learned potential PET-MAD, relaxation, and quasi-harmonic phonons in supercells (6-atom unit cell): 2.0 min on 4 vCPUs (AMD EPYC).", "The learned potential PET-OMat, relaxation (6 atoms): 10 s on 4 vCPUs (AMD EPYC).", "The learned potential PET-MAD, search for soft phonons and shears in small supercells, with nothing relaxed (6-atom unit cell, 25 irreducible q-points): 42 s on 4 vCPUs (AMD EPYC).", "The learned potential PET-OMat, search for soft phonons and shears in small supercells, with nothing relaxed (6-atom unit cell, 25 irreducible q-points): 33 s on 4 vCPUs (AMD EPYC).", "r²SCAN+rVV10 single point, 1572 runs: from 3 s (12 atoms, 60 k-points) to 95 s (48 atoms, 25 k-points) on 16 vCPUs, summing to 10 h.", "r²SCAN+rVV10 single point, 22 runs (6 atoms): from 7 s (245 k-points) to 9 s (144 k-points) on 4 vCPUs (Intel Xeon), summing to 2.9 min.", "Together these used 161 vCPU-hours."]}}